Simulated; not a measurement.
{"formula": "K5InO4", "space_group": "Pmmn", "property": "refractive index and optical absorption", "method": {"name": "r²SCAN by independent particles, moved to HSE06's gap, without excitons, local fields, phonons or spin–orbit coupling", "program": "dft", "known_error": "In our tests on 54 crystals with direct gaps over 1.2 eV, it missed the refractive index measured below the gap by 3% on average, while Abbe numbers were about a quarter too high, and absorption near the edge was often only half the measured."}, "notes": ["The onsets share the error of HSE06's gap. In our tests on 31 oxides and halides of Zn, Cd, Ga, In, Ge, Sn or Sb, HSE06's gap was nearly always narrower than the measured one, by 0.55 eV on average.", "The remaining notes are on the crystal's structure and ground state.", "The gap of an oxide of Zn, Cd, In or tetravalent Sn in r²SCAN is often half the real one."], "caution": "The crystal's structure or ground state is in some doubt; see the notes after the results.", "values": {"refractive_index_at_long_wavelengths": 1.68, "electronic_permittivity": 2.82, "refractive_index_at_589_nm": 1.73, "refractive_index_at_589_nm_by_polarisation": {"along a": 1.73, "along b": 1.74, "along c": 1.71}, "birefringence_at_long_wavelengths": 0.031, "birefringence_at_589_nm": 0.035, "abbe_number": 17, "onset_of_direct_absorption_at_1_per_μm_eV": 3.46, "onset_above_band_gap_eV": 0.22, "onset_of_direct_absorption_at_10_per_μm_eV": 3.94, "direct_absorption_at_589_nm_per_μm": 0, "efficiency_of_an_ideal_solar_cell_0.5_μm_thick_by_direct_absorption_percent": 1.4}, "structure": {"origin_choice": 2, "cell": {"a": 8.092, "b": 8.352, "c": 6.226}, "sites": [["K", "2a", 0.25, 0.25, 0.1678], ["K", "8g", 0.0127, 0.5588, 0.2599], ["In", "2b", 0.25, 0.75, 0.7865], ["O", "4e", 0.25, 0.5362, 0.9657], ["O", "4f", 0.5298, 0.25, 0.3905]], "relaxed_in": "r²SCAN", "starting_structure": "a calculated one from the Alexandria database"}, "ground_state": {"method": "r²SCAN", "program": "dft", "energy_above_hull_meV_per_atom": 13, "magnetic_order": "none"}, "notes_on_the_results": {"notes": ["Every transition is moved up by 0.97 eV, which makes the least direct gap 3.32 eV, as in HSE06. The band gap in HSE06 is 3.24 eV, and without phonons nothing is absorbed between the two.", "The transition across r²SCAN's least direct gap, at Γ, is forbidden or nearly so: its Kane energy 2|p|²/m is under 0.01 eV. The first transition at that point whose mean Kane energy is 1 eV or more lies 0.19 eV higher.", "Some polarisation reaches 1 per μm at 3.43 eV, and at 3.52 eV all of them do, a spread of 0.09 eV. By axis, it is first reached at 3.52 eV along a, 3.50 eV along b and 3.43 eV along c.", "Up to 10 eV, the mean ε₂, smoothed by 0.1 eV, has peaks of 1.4 at 5.3 eV, 2.5 at 6.7 eV, 2.1 at 7.7 eV and 2.3 at 9.2 eV.", "The remaining notes are on the crystal's structure and ground state.", "The crystal lies 13 meV per atom above another structure of this formula, one from the Materials Project in space group P-1."]}, "run_times": {"this_property": ["HSE06 single point with band energies (20 atoms, 36 k-points, bands at 7 k-points): 52 s on 16 vCPUs (Intel Xeon).", "r²SCAN single point with independent-particle optics (20 atoms, 48 k-points, 24-point k-mesh for the optics, 162 bands, k·p interpolation between the k-points): 3.3 min on 4 vCPUs (Intel Xeon).", "r²SCAN single point with independent-particle optics (20 atoms, 48 k-points, 1 k-point for the optics, 33 empty bands): 70 s on 4 vCPUs (Intel Xeon).", "Together these used 32 vCPU-minutes."]}}